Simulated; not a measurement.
{"series": "Guests in TiAl, on the Al site", "what_changes": "the guest", "about": "These values are gathered from the members' own records, and the series may have further members that aren't given here. A pair of members is compared in the methods that have both. The methods disagree on it if two put it in opposite orders, each by more than any stated margin, and it's otherwise too close to tell if one is within that margin. Signs are counted likewise. A percentage is null where the mean size is within the margin. Agreement between methods doesn't show that they're right.", "quantities": [{"quantity": "the solution energy from the guest's element, with the replaced atom going to its own pure element, in eV", "methods_and_checks": ["The other methods are single points. These solution energies haven't been checked against measurements."]}, {"quantity": "the migration barrier of the guest and a vacancy as a pair, along the easiest direction, in eV"}, {"quantity": "the activation energy at a fixed concentration of vacancies, in eV"}, {"quantity": "the binding energy of the lowest pair of the guest and a vacancy, positive where they attract, in eV"}]}